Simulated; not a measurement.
{"formula": "PrRu2Si2", "space_group": "I4/mmm", "property": "electric field gradients and quadrupole couplings", "method": {"name": "r²SCAN", "program": "our DFT code", "known_error": "In our tests on 74 crystals, 83 quadrupole couplings of various elements lay typically 10% from the measured ones, and within 25% four times in five, though small ones can be far off."}, "notes": ["The gradients are for atoms at rest. Vzz is the tensor's principal value of largest size. A coupling is the size of eQVzz/h, for the isotope's tabulated quadrupole moment Q (Stone, IAEA, INDC(NDS)-0833, 2021).", "In our tests on five metals of lanthanides with 4f in the core, each relaxed in both codes, our DFT code's and VASP's gradients at atoms other than the lanthanide and Pt differed by up to a quarter, and small ones and their asymmetries by more.", "Any hyperfine field from the 4f moments of Pr is left out.", "The remaining notes are on the crystal's structure and ground state.", "Pr is calculated as trivalent, with its 4f electrons held in the core, so their moment and levels are left out. Its PAW file is pslibrary's, regenerated with an added f projector that was set by agreement with VASP."], "caution": "Some of these results are doubtful; see the notes after them.", "structure": {"cell": {"a": 4.21, "c": 9.88}, "sites": [["Pr", "2a", 0, 0, 0], ["Ru", "4d", 0, 0.5, 0.25], ["Si", "4e", 0, 0, 0.361]], "relaxed_in": "r²SCAN", "starting_structure": "a calculated one from the Materials Project"}, "values": {"sites": {"Pr": {"Vzz_1e21_V_per_m2": null}, "Ru": {"Vzz_1e21_V_per_m2": 5.75, "asymmetry": 0.0, "Vzz_axis": "along c", "isotope": "101Ru", "quadrupole_coupling_size_MHz": 63.9, "highest_NQR_line_MHz": 19.2}, "Si": {"Vzz_1e21_V_per_m2": 3.15, "asymmetry": 0.0}}}, "ground_state": {"method": "r²SCAN", "program": "our DFT code", "energy_above_hull_meV_per_atom": 0, "magnetic_order_without_4f_moments": "none"}, "notes_on_the_results": {"notes": ["In 10²¹ V/m², Vzz comes out as −17.7 (asymmetry 0.00) at Pr. That isn't given as a value, since the 4f electrons are frozen as a round shell, which leaves out their own gradient.", "By Löwdin's projections, Ru's d orbitals hold 7.55 electrons, and dxy + dx²−y² − (dxz + dyz)/2 − dz² is −0.18, with z along the axis of Vzz. These counts move charge from anions to cations, so they compare only between sites with like neighbours, and to about 0.03 electron. A positive imbalance makes Vzz more positive, but uneven p orbitals, which aren't counted, often outweigh it.", "At Si, a coarser mesh of k-points may change the gradient by up to a quarter, or by 0.04 × 10²¹ V/m² where it is small."]}, "run_times": {"this_property": ["Our DFT code, r²SCAN single point with electric field gradients, 2 runs (5 atoms): 10 s (2,025 k-points) and 21 s (4,500 k-points) on 4 vCPUs (AMD EPYC).", "Our DFT code, r²SCAN single point (5 atoms, 972 k-points): 8 s on 4 vCPUs (AMD EPYC).", "Together these used 2.6 vCPU-minutes."]}}